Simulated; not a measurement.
{"material": "amorphous SiO₂/largely crystalline HfO₂ with an oxide layer of 50% In and 50% Nb", "family": "dipole layers between amorphous silica and largely crystalline hafnia", "design": {"dopant": "Nb", "codopant": "In", "share": 50}, "added_cations_1e14_per_cm2": {"In": 3.63, "Nb": 3.63}, "method": "Learned potentials made this structure. NEP89 quenched the two films, and PET-MAD relaxed them, and then, with every mass set to 25 u, melted the middle of the stack at 5000 K, held it at 3200 K for 4.5 ps, cooled it to 1400 K in 9 ps and then to 100 K, and relaxed it. r²SCAN in our DFT code at 500 eV (PAW, Γ point, dipole correction) then relaxed it for up to 12 steps, towards 0.12 eV/Å. Atoms tagged 0 stayed where the potentials put them, and those tagged 2 moved as one body. The undoped stacks' and crystalline oxides' values were calculated beforehand in our DFT code, with the same PAW files. A threshold shift is the vacuum step of a blank, which is the same stack with a layer of HfO₂, less this stack's.", "check_against_measurements": {"summary": "This method missed its check against measured shifts twice. At first, against the stack with no layer, only three of La, Al, Y, Mg and Sc had the right sign, where four were asked. The blank was brought in after that, and Ti, Ta, Sr and three lanthanides were tried, the last with Y standing in for them in the melt. Differences between layers were then 0.32 V off (root mean square), where 0.25 was allowed and predicting no change gives 0.44. Against the blank, ten of the 11 shifts were too negative, and two of the three measured as positive weren't reproduced. The most negative shift was about twice the largest reported for it, and for the four new elements with negative measured shifts, differences were no better than predicting none. So the check supports a large change's direction, and not its size. Most measured doses are unknown, and two values are inferred from abstracts. The other elements, and the gap, thickness and energy, are unchecked.", "properties": {"threshold shift": {"bar": "missed, with differences between layers 0.32 V off, where 0.25 was allowed and predicting no change gives 0.44, and two of three measured positive shifts not reproduced", "least_change_taken_as_resolved": "0.75 V"}}}, "limits": "There is no silicon channel, gate metal or fixed charge, and the layer was put at the interface by hand. The potentials have no explicit long-range electrostatics. PET-MAD's energies favour large dipoles more than r²SCAN's do, so it probably exaggerates differences between layers. The slab's free faces can set its gap. The melt's height is fixed by an assumed volume for each oxide, which the added thickness mostly repeats.", "zero_of_the_shifts": "The blank only adds HfO₂ to HfO₂, which should shift nothing, yet its vacuum step lies 0.26 ± 0.05 V from that of the stack with no layer, for an unknown cause. So the zero of these shifts is unsure by about that much, and those from the blank were mostly more negative than the measured ones. This layer's mean shift is negative from the blank and positive from the stack with no layer, so the calculation doesn't show which way it moves a threshold.", "cells": 126, "threshold_shift_V": {"mean": -0.036, "standard_error": 0.068}, "added_thickness_angstrom": {"mean": 2.915, "standard_error": 0.025}, "slab_gap_r2SCAN_plus_HSE06_opening_eV": {"mean": 4.13, "standard_error": 0.041}, "energy_per_cation_from_crystalline_oxide_eV": {"mean": 0.179, "standard_error": 0.028}, "single_cells_shifts_V": [0.48, -0.18, -0.18, 0.23, 0.25, 1.24, 0.53, -1.01, -0.04, 0.42, -1.01, 0.48, -0.98, -0.31, 0.28, 0.48, -0.51, 0.74, 0.79, 1.52, 1.41, -0.08, 0.95, -1.27, 0.31, 0.46, -0.49, -1.77, 1.24, -0.94, 0.84, -0.11, 0.01, 0.4, 0.32, -0.43, 0.44, -0.29, -0.37, 0.21, 0.26, -0.8, -0.25, -0.69, 0.04, 0.8, 1.24, 0.27, 0.18, -1.02, -0.27, -0.55, -0.33, 0.1, -0.08, -0.97, 0.41, 0.41, -1.71, 0.67, 0.6, 0.19, -0.48, -0.39, 0.49, 0.1, -1.01, -0.09, 0.95, -0.31, 0.7, -1.24, 0.07, 0.44, 0.14, -1.75, -0.69, -0.68, 0.23, -1.22, 1.34, -1.26, -0.69, -0.05, -0.35, -0.34, 1.47, -1.11, -0.21, 0.69, -0.05, 1.35, 0.68, -1.19, 1.25, -0.93, -0.12, -0.09, -1.37, -1.0, 0.32, -0.13, -0.02, 0.97, -0.24, -0.33, 0.98, -1.09, -0.12, -1.98, 0.12, -0.07, 0.98, -0.39, -0.48, -1.16, -0.75, 1.45, -0.34, -0.24, 0.06, 0.13, 0.62, 0.76, 0.68, -0.06], "report": "Means over 126 cells, each ± its standard error. Learned potentials melted, quenched and relaxed them, and r²SCAN relaxed their middles further.\nLeft out: 1 because the gap was under 0.2 eV; 1 because an atom of the melt reached an outer face.\nThreshold shift from the blank: −0.04 ± 0.07 V. Single cells scatter by 0.77 V, with quartiles of −0.48, −0.05 and +0.47 V.\nThat is a dipole of −0.01 ± 0.03 D for each added cation, counted positive where the hafnia's side is positive.\nFrom the stack with no layer, the shift would be +0.23 ± 0.08 V. The check against measurements didn't settle which zero is better. The two zeros give opposite signs here.\nFormal ionic charges on the same atoms, with no electronic screening, would give −0.21 ± 0.34 V from the blank.\nIn 4 of the cells, HSE06 at fixed atoms moves the shift by −0.02 ± 0.01 V. That isn't included.\nNo measured shift was compared for In.\nNo measured shift was compared for Nb.\nIn: effective coordination number 4.6, with In–O bonds of 2.12 Å. Of its oxygens, 35% also bind Si and 53% Hf. Its depths have a standard deviation of 2.2 Å.\nNb: effective coordination number 4.7, with Nb–O bonds of 1.92 Å. Of its oxygens, 21% also bind Si and 58% Hf. Its depths have a standard deviation of 1.6 Å.\nAgainst the stack with no layer, Si–O–Si bridges change by −1.2 ± 0.2 a cell, and oxygens on just one Si by +2.6 ± 0.3. Against the blank, whose HfO₂ itself opens about two bridges, they change by +0.8 ± 0.2 and −1.5 ± 0.4.\nThickness added to the stack with no layer: +2.91 ± 0.03 Å. The melt was held 2.85 Å taller, by an assumed 39.2 Å³ for each added cation with its oxygen, so this thickness mostly repeats an input.\nGap of the whole slab: 4.13 ± 0.04 eV, against 5.09 in the blank. It is r²SCAN's mean of 3.04 eV, plus the 1.09 eV that HSE06 adds in 4 of the cells.\nIn r²SCAN the highest filled state lies 95% on O, with 29% in the two unmelted outer layers. In r²SCAN the lowest empty state lies 40% on O, 38% on Nb, 17% on In, with 2% in the two unmelted outer layers. A state's shares are as our DFT code divides it among the atoms, and another division would give other shares.\nEnergy to take in a cation from In₂O₃ (space group 206, relaxed in r²SCAN in VASP) and Nb₂O₅ (space group 15, relaxed in r²SCAN in VASP): +0.18 ± 0.03 eV. It includes what the fast quench leaves in the glass.\nr²SCAN's root mean square force on the melted atoms was 0.17 eV/Å before it relaxed them. The largest force left in a cell has a median of 0.10 eV/Å, and is at most 2.77.", "run_times": ["melt and quench of 2 cells with the learned potential PET-MAD, 64 runs (168 atoms): 4,223 to 6,777 s each on 4 vCPUs (AMD EPYC).", "r²SCAN relaxation in our DFT code, 127 runs (168 atoms): 143 to 1,041 s each on 16 vCPUs (AMD EPYC, Intel Xeon).", "HSE06 single point in our DFT code, 4 runs (168 atoms): 606 to 761 s each on 16 vCPUs (AMD EPYC, Intel Xeon)."]}